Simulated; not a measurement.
{"formula": "MgGa6Al2", "space_group": "C2/c", "property": "Bader charges", "method": {"name": "r²SCAN, with Bader's analysis of the density", "program": "our DFT code", "known_error": "In our tests on over 100 crystals, our DFT code's and VASP's mean charges of an element differed by 0.01 e in the median, and by about 0.3 e at most, in perchlorates, where our DFT code's match a calculation with all the electrons."}, "notes": ["Sites are numbered by element in the order of the structure's list, and are given only where an element's atoms differ by 0.05 e or more.", "A Bader charge is not an oxidation state: in a salt it's usually smaller, and in an alloy it also counts how the atoms share the space.", "Our own script averages the atoms' charges, and gives any maximum of the density on a bond between two like atoms of a non-metal or metalloid to those atoms.", "Electrons between the atoms, as in an electride, count as an atom's unless the density has a maximum there."], "structure": {"cell": {"a": 11.17, "b": 11.769, "c": 5.562, "beta": 116.19}, "sites": [["Mg", "4e", 0, 0.1497, 0.25], ["Ga", "8f", 0.0166, 0.3826, 0.5314], ["Ga", "8f", 0.1234, 0.0997, 0.8623], ["Ga", "8f", 0.2586, 0.2304, 0.2683], ["Al", "8f", 0.2071, 0.4485, 0.359]], "relaxed_in": "r²SCAN", "starting_structure": "a calculated one from the Alexandria database"}, "values": {"mean_charges_e": {"Mg": 1.54, "Ga": -0.58, "Al": 0.97}, "charges_of_unlike_sites_e": {"Ga1": -0.52, "Ga2": -0.78, "Ga3": -0.44}, "mean_basin_volumes_Å3": {"Mg": 7.5, "Ga": 21.8, "Al": 12.7}}, "ground_state": {"method": "r²SCAN", "program": "our DFT code", "energy_above_hull_meV_per_atom": 90, "magnetic_order": "none"}, "run_times": {"this_property": ["Our DFT code, r²SCAN single point with Bader charges (18 atoms, 288 k-points): 45 s on 16 vCPUs (Intel Xeon)."]}}